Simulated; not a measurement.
{"formula": "CaMgGa4", "space_group": "Immm", "property": "Bader charges", "method": {"name": "r²SCAN, with Bader's analysis of the density", "program": "our DFT code", "known_error": "In our tests on over 100 crystals, our DFT code's and VASP's mean charges of an element differed by 0.01 e in the median, and by about 0.3 e at most, in perchlorates, where our DFT code's match a calculation with all the electrons."}, "notes": ["A Bader charge is not an oxidation state: in a salt it's usually smaller, and in an alloy it also counts how the atoms share the space.", "Our own script averages the atoms' charges, and gives any maximum of the density on a bond between two like atoms of a non-metal or metalloid to those atoms.", "Electrons between the atoms, as in an electride, count as an atom's unless the density has a maximum there."], "values": {"mean_charges_e": {"Ca": 1.33, "Mg": 1.55, "Ga": -0.72}, "mean_basin_volumes_Å3": {"Ca": 14.2, "Mg": 6.9, "Ga": 24.5}}, "structure": {"cell": {"a": 4.28, "b": 7.019, "c": 7.933}, "sites": [["Ca", "2a", 0, 0, 0], ["Mg", "2d", 0.5, 0, 0.5], ["Ga", "8l", 0, 0.198, 0.3353]], "relaxed_in": "r²SCAN", "starting_structure": "a calculated one from the Alexandria database"}, "ground_state": {"method": "r²SCAN", "program": "our DFT code", "energy_above_hull_meV_per_atom": 35, "magnetic_order": "none"}, "notes_on_the_results": {"notes": ["The remaining notes are on the crystal's structure and ground state.", "The crystal lies 35 meV per atom above another structure of this formula, one from OQMD in space group P-6m2."]}, "run_times": {"this_property": ["Our DFT code, r²SCAN single point with Bader charges (6 atoms, 768 k-points): 22 s on 4 vCPUs (AMD EPYC)."]}}